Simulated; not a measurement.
{"formula": "(CS2)(S12)", "space_group": "R-3m", "property": "effective masses", "method": {"name": "r²SCAN+rVV10 without spin–orbit coupling or phonons, as the bare bands' conductivity masses, averaged over each edge's carriers at 300 K", "program": "The DFT code and BoltzTraP2 26.3.1"}, "notes": ["A carrier's mass is the harmonic mean over directions.", "The distance to the next band is the least at one k-point, among the states within 0.1 eV of the edge.", "Coordinates of k are in the reciprocal axes of the conventional cell.", "The remaining notes are on the crystal's structure and ground state.", "In a crystal of molecules, the gap in r²SCAN+rVV10 was typically 35 to 45% narrower than by G₀W₀ in our tests."], "caution": "Some of these results are doubtful; see the notes after them.", "values": {"electron_mass_mₑ": 0.69, "electron_masses_by_direction_mₑ": {"in the ab plane": 0.59, "along c": 1.1}, "electron_density_of_states_mass_mₑ": 0.65, "effective_density_of_conduction_states_at_300_K_per_cm3": 1.3e+19, "conduction_bottom_at": "zone-boundary point k = (0, 1, 0.5)", "distance_to_the_next_conduction_band_eV": 0.39, "hole_mass_mₑ": 3.1, "hole_masses_by_direction_mₑ": {"in the ab plane": 2.8, "along c": 3.6}, "hole_density_of_states_mass_mₑ": 6.3, "effective_density_of_valence_states_at_300_K_per_cm3": 4e+20, "valence_top_at": "zone-boundary point k = (0.5, 0.5, 0)", "distance_to_the_next_valence_band_eV": 0.03}, "structure": {"cell": {"a": 10.688, "c": 11.537}, "sites": [["C", "3a", 0, 0, 0], ["S", "6c", 0, 0, 0.1347], ["S", "18g", 0.3091, 0, 0.5], ["S", "18h", 0.1299, 0.8701, 0.5991]], "relaxed_in": "r²SCAN+rVV10", "starting_structure": "a measured one from the Crystallography Open Database"}, "ground_state": {"method": "r²SCAN+rVV10", "program": "dft", "energy_above_hull_meV_per_atom": 65, "magnetic_order": "none"}, "notes_on_the_results": {"on_the_method": {"known_error": "We have no test on crystals of molecules or on bands as narrow as its holes', whose masses depend strongly on the functional, and whose real carriers often hop as small polarons."}}, "run_times": {"this_property": ["r²SCAN+rVV10 single point with band energies, 5 runs (15 atoms, 32 k-points): from 6 s (bands at 26 k-points) to 29 s (bands at 320 k-points) on 16 vCPUs, summing to 87 s.", "r²SCAN+rVV10 single point with band energies (15 atoms, 32 k-points, bands at 1 k-point): 6 s on 4 vCPUs (AMD EPYC).", "BoltzTraP2, band interpolation and Boltzmann transport (15 atoms, 7 bands, 402 irreducible k-points): 5 s on 4 vCPUs (AMD EPYC).", "Together these used 24 vCPU-minutes."]}}